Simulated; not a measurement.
{"formula": "CrAl3", "space_group": "C2/m", "property": "band gap", "method": {"name": "HSE06, without phonons or spin–orbit coupling", "program": "dft", "known_error": "In our tests HSE06 closed several narrow gaps, of up to 0.3 eV, and an optical one of 0.75 eV. A zero can also be false where the real crystal has a lower symmetry."}, "notes": ["The remaining notes are on the crystal's structure and ground state.", "r²SCAN puts the magnetic metals Cr, Fe and Co too low in energy beside many of their compounds, so one that has been made can seem unstable, most of all where that element is among its competing phases.", "r²SCAN can give a metal moments that are too large, or that the real one lacks, and can choose the wrong order."], "caution": "The crystal's structure or ground state is in some doubt; see the notes after the results.", "structure": {"cell": {"a": 16.126, "b": 3.777, "c": 8.026, "beta": 104.37}, "sites": [["Cr", "4i", 0.0676, 0, 0.1641], ["Cr", "4i", 0.3108, 0, 0.2791], ["Al", "4i", 0.0638, 0, 0.665], ["Al", "4i", 0.1876, 0, 0.9679], ["Al", "4i", 0.1885, 0, 0.472], ["Al", "4i", 0.3118, 0, 0.7826], ["Al", "4i", 0.4353, 0, 0.5935], ["Al", "4i", 0.4394, 0, 0.0892]], "relaxed_in": "r²SCAN", "starting_structure": "a guess, made by putting other elements into another crystal's structure, and relaxing or resizing it with learned potentials"}, "values": {"band_gap_eV": 0.0}, "ground_state": {"method": "r²SCAN", "program": "dft", "energy_above_hull_meV_per_atom": 56, "band_gap_eV": 0.0, "magnetic_order": "antiferromagnetic"}, "notes_on_the_results": {"notes": ["The remaining notes are on the crystal's structure and ground state.", "The crystal lies 56 meV per atom above another structure of this formula, one from the Materials Project in space group I4/mmm."]}, "run_times": {"this_property": ["HSE06 single point with band energies (32 atoms, 40 k-points, bands at 14 k-points, spin-polarised): 81 s on 32 vCPUs (AMD EPYC).", "HSE06 single point (32 atoms, 40 k-points, spin-polarised): 55 s on 32 vCPUs (AMD EPYC).", "Together these used 73 vCPU-minutes."]}}